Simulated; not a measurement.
{"series": "X–H → bare X + H in a nearby bond, in a cell of charge +1 (X is the site's own atom), at the dangling bond that H104 leaves in a stack of HfO₂/SiO₂ on Si(001), and in stacks of the same bonding, by the channel's share of Ge", "what_changes": "the channel's share of Ge", "about": "These values are gathered from the members' own records, and the series may have further members that aren't given here. A pair of members is compared in the methods that have both. The methods disagree on it if two put it in opposite orders, each by more than any stated margin, and it's otherwise too close to tell if one is within that margin. Signs are counted likewise. A percentage is null where the mean size is within the margin. Agreement between methods doesn't show that they're right.", "quantities": [{"quantity": "the reverse barrier, in eV", "methods_and_checks": [{"for": ["0%: a dangling bond on Si, backed by three Si, with Si"], "about": "Plane-wave PAW DFT, with waves that fade out about a cutoff of 510 eV and end at 561, the one k-point (¼, ¼, ¼) and 0.01 eV of Gaussian smearing. A learned potential proposed each route, and r²SCAN and HSE06 each relaxed its ends and its elastic band, unless a member's note says otherwise. The other hybrids are single points on HSE06's path, and the other functionals on r²SCAN's. Each member has its own lowest route, so the partner atoms can differ, as well as what the series changes. A route has a start and an end. Each is this route's own local minimum, with the reactants or the products side by side, and their lowest form can lie well under it. Against 10 measured activation energies of H₂'s reaction with dangling bonds and of the H's loss, with zero-point terms, HSE06 was 0.35 eV off on average (16% of their size). That missed our marks, but beat predicting no change between like cases. The others' mean misses were: HISS 0.36 eV (17%), r²SCAN 0.39 eV (18%). At the Si and Ge of a channel, its barriers counted from H₂ in the gas were on average 0.33 eV too low (21%), and its energies to free an H atom 0.48 eV too high (18%). Some of the measured barriers count from H₂ dissolved in the oxide, which could move that first error by 0.1 eV (6%) either way. Those are all in Si, SiGe, SiC or SiO₂, and no other material's, passivant's or step's energy was checked. For HfO₂/SiO₂ on Si(001), the HSE06 barrier for holes from Si into amorphous SiO₂, as a mean over its interfaces, is 0.61 eV (14%) under the median of 4 laboratories' measurements. For HfO₂/SiO₂ on Si(001), the HSE06 barrier for holes from amorphous HfO₂ into amorphous SiO₂, as a mean over its interfaces, is 0.54 eV (53%) under the median of 2 laboratories' measurements. For HfO₂/SiO₂ on Si(001), the HSE06 barrier for electrons from the valence edge of Si into amorphous SiO₂, as a mean over its interfaces, is 0.63 eV (15%) under the median of 2 laboratories' measurements. "}, {"for": ["25%: a dangling bond on Si, backed by two Si and one Ge, with Si₀.₇₅Ge₀.₂₅"], "about": "Plane-wave PAW DFT, with waves that fade out about a cutoff of 510 eV and end at 561, the one k-point (¼, ¼, ¼) and 0.01 eV of Gaussian smearing. A learned potential proposed each route, and r²SCAN and HSE06 each relaxed its ends and its elastic band, unless a member's note says otherwise. The other hybrids are single points on HSE06's path, and the other functionals on r²SCAN's. Each member has its own lowest route, so the partner atoms can differ, as well as what the series changes. A route has a start and an end. Each is this route's own local minimum, with the reactants or the products side by side, and their lowest form can lie well under it. Against 10 measured activation energies of H₂'s reaction with dangling bonds and of the H's loss, with zero-point terms, HSE06 was 0.35 eV off on average (16% of their size). That missed our marks, but beat predicting no change between like cases. The others' mean misses were: HISS 0.36 eV (17%), r²SCAN 0.39 eV (18%). At the Si and Ge of a channel, its barriers counted from H₂ in the gas were on average 0.33 eV too low (21%), and its energies to free an H atom 0.48 eV too high (18%). Some of the measured barriers count from H₂ dissolved in the oxide, which could move that first error by 0.1 eV (6%) either way. Those are all in Si, SiGe, SiC or SiO₂, and no other material's, passivant's or step's energy was checked. For HfO₂/SiO₂ on Si₀.₇₅Ge₀.₂₅(001), the HSE06 barrier for holes from amorphous HfO₂ into amorphous SiO₂, as a mean over its interfaces, is 0.54 eV (53%) under the median of 2 laboratories' measurements. "}, {"for": ["50%: a dangling bond on Si, backed by two Si and one Ge, with Si₀.₅Ge₀.₅"], "about": "Plane-wave PAW DFT, with waves that fade out about a cutoff of 510 eV and end at 561, the one k-point (¼, ¼, ¼) and 0.01 eV of Gaussian smearing. A learned potential proposed each route, and r²SCAN and HSE06 each relaxed its ends and its elastic band, unless a member's note says otherwise. The other hybrids are single points on HSE06's path, and the other functionals on r²SCAN's. Each member has its own lowest route, so the partner atoms can differ, as well as what the series changes. A route has a start and an end. Each is this route's own local minimum, with the reactants or the products side by side, and their lowest form can lie well under it. Against 10 measured activation energies of H₂'s reaction with dangling bonds and of the H's loss, with zero-point terms, HSE06 was 0.35 eV off on average (16% of their size). That missed our marks, but beat predicting no change between like cases. The others' mean misses were: HISS 0.36 eV (17%), r²SCAN 0.39 eV (18%). At the Si and Ge of a channel, its barriers counted from H₂ in the gas were on average 0.33 eV too low (21%), and its energies to free an H atom 0.48 eV too high (18%). Some of the measured barriers count from H₂ dissolved in the oxide, which could move that first error by 0.1 eV (6%) either way. Those are all in Si, SiGe, SiC or SiO₂, and no other material's, passivant's or step's energy was checked. For HfO₂/SiO₂ on Si₀.₅Ge₀.₅(001), the HSE06 barrier for holes from amorphous HfO₂ into amorphous SiO₂, as a mean over its interfaces, is 0.54 eV (53%) under the median of 2 laboratories' measurements. For HfO₂/SiO₂ on Si₀.₅Ge₀.₅(001), the HSE06 barrier for electrons from Si₀.₅Ge₀.₅ into amorphous SiO₂, as a mean over its interfaces, is 0.75 eV (24%) under one laboratory's measurement. "}], "members": [{"member": "0%: a dangling bond on Si, backed by three Si, with Si", "note": "In r²SCAN another route's end, with the products placed otherwise, lies 0.33 eV under this one's, so the barrier from there is that much higher.", "HSE06": 0.64, "HISS": 0.8, "r²SCAN": 0.57}, {"member": "25%: a dangling bond on Si, backed by two Si and one Ge, with Si₀.₇₅Ge₀.₂₅", "note": "In r²SCAN another route's end, with the products placed otherwise, lies 0.49 eV under this one's, so the barrier from there is that much higher.", "HSE06": 0.58, "HISS": 0.75, "r²SCAN": 0.48}, {"member": "50%: a dangling bond on Si, backed by two Si and one Ge, with Si₀.₅Ge₀.₅", "note": "The hybrids' values are single points on r²SCAN's path. In r²SCAN another route's end, with the products placed otherwise, lies 0.51 eV under this one's, so the barrier from there is that much higher. In HSE06, HISS and r²SCAN throughout the step a carrier stays in the stack's own bands, or on atoms further from the site, so the reacting atoms have another charge than the cell's, and the energies have no correction.", "HSE06": 0.64, "HISS": 0.74, "r²SCAN": 0.62}], "agreement": {"margin": 0.05, "all methods": {"on_each_member's_sign": {"agree": 3, "disagree": 0}, "on_each_pair's_order": {"agree": 0, "disagree": 0, "too_close_to_tell": 3}}, "HISS against HSE06": {"on_each_member's_sign": {"agree": 3, "disagree": 0}, "on_each_pair's_order": {"agree": 0, "disagree": 0, "too_close_to_tell": 3}, "mean_difference": 0.143, "mean_absolute_difference_as_percent_of_the_mean_size": 23.1, "mean_absolute_difference_in_changes_between_members_as_percent_of_their_mean_size": null}, "r²SCAN against HSE06": {"on_each_member's_sign": {"agree": 3, "disagree": 0}, "on_each_pair's_order": {"agree": 2, "disagree": 0, "too_close_to_tell": 1}, "mean_difference": -0.0633, "mean_absolute_difference_as_percent_of_the_mean_size": 10.2, "mean_absolute_difference_in_changes_between_members_as_percent_of_their_mean_size": null}}}, {"quantity": "the top's height over the separated reactants, with the site neutral, any molecule in the gas and any carrier at the band edge of the material that each member names, in eV", "methods_and_checks": [{"for": ["0%: a dangling bond on Si, backed by three Si, with Si"], "about": "Plane-wave PAW DFT, with waves that fade out about a cutoff of 510 eV and end at 561, the one k-point (¼, ¼, ¼) and 0.01 eV of Gaussian smearing. A learned potential proposed each route, and r²SCAN and HSE06 each relaxed its ends and its elastic band, unless a member's note says otherwise. The other hybrids are single points on HSE06's path, and the other functionals on r²SCAN's. Each member has its own lowest route, so the partner atoms can differ, as well as what the series changes. A route has a start and an end. Each is this route's own local minimum, with the reactants or the products side by side, and their lowest form can lie well under it. Against 10 measured activation energies of H₂'s reaction with dangling bonds and of the H's loss, with zero-point terms, HSE06 was 0.35 eV off on average (16% of their size). That missed our marks, but beat predicting no change between like cases. The others' mean misses were: HISS 0.36 eV (17%), r²SCAN 0.39 eV (18%). At the Si and Ge of a channel, its barriers counted from H₂ in the gas were on average 0.33 eV too low (21%), and its energies to free an H atom 0.48 eV too high (18%). Some of the measured barriers count from H₂ dissolved in the oxide, which could move that first error by 0.1 eV (6%) either way. Those are all in Si, SiGe, SiC or SiO₂, and no other material's, passivant's or step's energy was checked. For HfO₂/SiO₂ on Si(001), the HSE06 barrier for holes from Si into amorphous SiO₂, as a mean over its interfaces, is 0.61 eV (14%) under the median of 4 laboratories' measurements. For HfO₂/SiO₂ on Si(001), the HSE06 barrier for holes from amorphous HfO₂ into amorphous SiO₂, as a mean over its interfaces, is 0.54 eV (53%) under the median of 2 laboratories' measurements. For HfO₂/SiO₂ on Si(001), the HSE06 barrier for electrons from the valence edge of Si into amorphous SiO₂, as a mean over its interfaces, is 0.63 eV (15%) under the median of 2 laboratories' measurements. "}, {"for": ["25%: a dangling bond on Si, backed by two Si and one Ge, with Si₀.₇₅Ge₀.₂₅"], "about": "Plane-wave PAW DFT, with waves that fade out about a cutoff of 510 eV and end at 561, the one k-point (¼, ¼, ¼) and 0.01 eV of Gaussian smearing. A learned potential proposed each route, and r²SCAN and HSE06 each relaxed its ends and its elastic band, unless a member's note says otherwise. The other hybrids are single points on HSE06's path, and the other functionals on r²SCAN's. Each member has its own lowest route, so the partner atoms can differ, as well as what the series changes. A route has a start and an end. Each is this route's own local minimum, with the reactants or the products side by side, and their lowest form can lie well under it. Against 10 measured activation energies of H₂'s reaction with dangling bonds and of the H's loss, with zero-point terms, HSE06 was 0.35 eV off on average (16% of their size). That missed our marks, but beat predicting no change between like cases. The others' mean misses were: HISS 0.36 eV (17%), r²SCAN 0.39 eV (18%). At the Si and Ge of a channel, its barriers counted from H₂ in the gas were on average 0.33 eV too low (21%), and its energies to free an H atom 0.48 eV too high (18%). Some of the measured barriers count from H₂ dissolved in the oxide, which could move that first error by 0.1 eV (6%) either way. Those are all in Si, SiGe, SiC or SiO₂, and no other material's, passivant's or step's energy was checked. For HfO₂/SiO₂ on Si₀.₇₅Ge₀.₂₅(001), the HSE06 barrier for holes from amorphous HfO₂ into amorphous SiO₂, as a mean over its interfaces, is 0.54 eV (53%) under the median of 2 laboratories' measurements. "}], "members": [{"member": "0%: a dangling bond on Si, backed by three Si, with Si", "note": "In r²SCAN another route's end, with the products placed otherwise, lies 0.33 eV under this one's, so the barrier from there is that much higher.", "HSE06": 2.32, "HISS": 2.36, "r²SCAN": 2.4}, {"member": "25%: a dangling bond on Si, backed by two Si and one Ge, with Si₀.₇₅Ge₀.₂₅", "note": "In r²SCAN another route's end, with the products placed otherwise, lies 0.49 eV under this one's, so the barrier from there is that much higher.", "HSE06": 2.53, "HISS": 2.6, "r²SCAN": 2.56}], "agreement": {"margin": 0.05, "all methods": {"on_each_member's_sign": {"agree": 2, "disagree": 0}, "on_each_pair's_order": {"agree": 1, "disagree": 0}}, "HISS against HSE06": {"on_each_member's_sign": {"agree": 2, "disagree": 0}, "on_each_pair's_order": {"agree": 1, "disagree": 0}, "mean_difference": 0.055, "mean_absolute_difference_as_percent_of_the_mean_size": 2.3, "mean_absolute_difference_in_changes_between_members_as_percent_of_their_mean_size": 14.3}, "r²SCAN against HSE06": {"on_each_member's_sign": {"agree": 2, "disagree": 0}, "on_each_pair's_order": {"agree": 1, "disagree": 0}, "mean_difference": 0.055, "mean_absolute_difference_as_percent_of_the_mean_size": 2.3, "mean_absolute_difference_in_changes_between_members_as_percent_of_their_mean_size": 23.8}}}]}